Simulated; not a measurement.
{"formula": "TlBiS2", "space_group": "R-3m", "property": "point defect", "of": {"defect": "Tl on Bi's site"}, "method": {"name": "HSE06 supercell at one k-point, with the atoms held where r²SCAN+rVV10 left them after a search in PBEsol, and corrected for its size", "program": "VASP 6.6.1, with our DFT code for the band gap and the permittivities, our DFT code for the step to the valence-band top, and pydefect 0.10.1 for the correction", "known_error": "This sort of defect wasn't checked systematically, but donors' levels deeper than 0.1 eV were 0.3 eV from measured ones on average, and anion vacancies' 0.5 eV. Any check of this hybrid's levels against measurement, here or in the notes, used r²SCAN's step from the supercell's highest filled level to the valence-band top. None was repeated with the hybrid's own step, which is used here. That step is calculated in our DFT code, and is taken to be the same in VASP."}, "notes": ["Charges from 0 to −2 were calculated, in a supercell of 48 atoms whose images lie 11.3 Å apart. There, at one mean-value k-point, away from Γ, VASP relaxed nine defect structures with PBEsol, and then, with r²SCAN+rVV10, the best at each charge that the defect held. A relaxation stops, often at its first step in the second functional, once it is predicted to gain under 4 meV more in the first or 8 meV in the second, and that gain is counted. One that runs out of steps may have up to 50 meV left. The size correction (after Kumagai and Oba) uses a static permittivity of 63 to 101 by axis.", "Only the nearest neighbours are listed, so longer bonds may be left out.", "The remaining notes are on the crystal's structure and ground state.", "The ground state's two gaps alone don't show whether spin–orbit coupling has inverted the bands.", "Without spin–orbit coupling, the gap in r²SCAN+rVV10 of a compound of Pb, Bi or Po can be far wider than the real one, as it is in PbTe and Bi₂Te₃.", "With spin–orbit coupling a gap in r²SCAN+rVV10 is usually too narrow, unless the bands are inverted, so it needn't be nearer the real one than the gap without."], "values": {"host_band_gap_eV": 0.83, "stable_charges": [0, -2], "further_charges_may_be_stable": true, "transition_levels": [{"charges": "0/-2", "above_valence_band_eV": 0.38, "below_conduction_band_eV": 0.45}]}, "structure": {"cell": {"a": 4.095, "c": 22.098}, "sites": [["Tl", "3a", 0, 0, 0], ["Bi", "3b", 0, 0, 0.5], ["S", "6c", 0, 0, 0.2376]], "relaxed_in": "r²SCAN+rVV10", "starting_structure": "a measured one from the Crystallography Open Database"}, "ground_state": {"method": "r²SCAN+rVV10", "program": "our DFT code", "energy_above_hull_meV_per_atom": 0, "magnetic_order": "none"}, "notes_on_the_results": {"notes": ["VASP then ran HSE06 on three of the defect's structures and on the perfect cell, with the atoms held. Those are the states that were stable in r²SCAN or might become so, and the hybrid hasn't tested any other charge. The valence-band top is the perfect cell's highest level, moved by HSE06's own step from its k-point to the true top, and the gap of 0.8 eV is HSE06's by our DFT code. These values leave out spin–orbit coupling, which narrows the ground state's gap by 0.52 eV. The step from the perfect cell's highest filled level to the valence-band top is 0.60 eV, by two HSE06 runs in our DFT code on r²SCAN+rVV10's structures: the perfect supercell at its one k-point, and the crystal's own cell on a k-mesh. Having only one k-point shifts that level, usually downwards through the exact exchange, and counting the step from it cancels that error.", "As the Fermi level rises through the gap, the defect's charge goes from 0 to −2. (0/−2) lies 0.38 eV above the valence-band top and 0.45 eV below the conduction-band bottom. It takes more than one electron at once (negative U), and there the charge −1 lies 0.18 eV higher. No positive state was found to be stable in the gap.", "Counting from the valence-band top, the study from r²SCAN+rVV10's energies, in the same gap, has (0/−2) at 0.36 eV.", "At a charge of −2, it has 6 S at 3.06 Å, where Bi had 6 S at 2.84 Å. At a charge of 0, it has 6 S at 2.77 Å, where Bi had 6 S at 2.84 Å.", "No run was made at a positive charge, since the search stops where PBEsol shows no level of the defect's own for more holes, so such a state isn't ruled out."]}, "run_times": {"this_property": ["Our DFT code, r²SCAN single point, 2 runs (4 atoms): 3 s (100 k-points) and 3 s (392 k-points) on 4 vCPUs (AMD EPYC).", "Our DFT code, r²SCAN single point with band energies, 2 runs (4 atoms, 256 k-points): 3 s (bands at 14 k-points) and 5 s (bands at 150 k-points) on 4 vCPUs (AMD EPYC).", "Our DFT code, HSE06 single point with band energies (4 atoms, 196 k-points, bands at 1 k-point): 44 s on 16 vCPUs (Intel Xeon).", "Our DFT code, r²SCAN single point with band energies (4 atoms, 196 k-points, bands at 4 k-points): 7 s on 4 vCPUs (Intel Xeon).", "Our DFT code, r²SCAN DFPT Γ-point phonons, permittivity and Born charges with their ground state (4 atoms, 392 k-points, further k-points of its own for the field's response): 30 s on 16 vCPUs (Intel Xeon).", "Our DFT code, r²SCAN DFPT Γ-point phonons with their ground state (4 atoms, 1,728 k-points): 38 s on 16 vCPUs (Intel Xeon).", "pydefect, finite-size charge corrections, 10 runs: 2 to 3 s each on 4 vCPUs, summing to 24 s.", "Our DFT code, HSE06 single point of the perfect supercell for the step to the valence-band top (48 atoms, 1 k-point): 34 s on 16 vCPUs (Intel Xeon).", "Our DFT code, HSE06 single point with band edges for the step to the valence-band top (4 atoms, 196 k-points): 28 s on 16 vCPUs (Intel Xeon).", "Its runs, timed or not, include those on the perfect crystal, and the semilocal search for the defect's structures."]}}